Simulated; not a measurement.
{"formula": "NaSi", "space_group": "C2/c", "property": "point defect", "of": {"defect": "Ga on Si's site", "site": ["Si", "8f", 0.0644, 0.1973, 0.6912]}, "method": {"name": "HSE06 supercell at one k-point, with the atoms held where r²SCAN left them after a search in PBEsol, and corrected for its size", "program": "VASP 6.6.1, with our DFT code for the band gap and the permittivities, and pydefect 0.10.1 for the correction"}, "notes": ["Only the nearest neighbours are listed, so longer bonds may be left out.", "The remaining notes are on the crystal's structure and ground state.", "The gap in r²SCAN is typically 20 to 30% too narrow, by our tests."], "values": {"host_band_gap_eV": 1.68, "stable_charges": [1, 0, -1], "transition_levels": [{"charges": "+1/0", "above_valence_band_eV": 0.35, "below_conduction_band_eV": 1.33}, {"charges": "0/-1", "above_valence_band_eV": 0.69, "below_conduction_band_eV": 0.99}]}, "structure": {"cell": {"a": 12.096, "b": 6.43, "c": 11.062, "beta": 118.26}, "sites": [["Na", "8f", 0.1348, 0.0907, 0.4563], ["Na", "8f", 0.1455, 0.3358, 0.1439], ["Si", "8f", 0.0644, 0.1973, 0.6912], ["Si", "8f", 0.0951, 0.4557, 0.8583]], "relaxed_in": "r²SCAN", "starting_structure": "a measured one from the Crystallography Open Database"}, "ground_state": {"method": "r²SCAN", "program": "our DFT code", "energy_above_hull_meV_per_atom": 0, "magnetic_order": "none"}, "notes_on_the_results": {"notes": ["Charges from +1 to −1 were calculated, in a supercell of 48 atoms whose images lie 11.1 Å apart. There, at one mean-value k-point, away from Γ, VASP relaxed ten defect structures with PBEsol, and then, with r²SCAN, the best at each charge that the defect held. A relaxation stops, often at its first step in the second functional, once it is predicted to gain under 4 meV more in the first or 8 meV in the second, and that gain is counted. One that runs out of steps may have up to 50 meV left. The size correction (after Kumagai and Oba) uses a static permittivity of 12.3 to 16.2 by axis. Of two sites it is on the one that is lowest at a charge of −1, by 0.00 eV in PBEsol. Its other charges were started only there, and on another site its levels may differ.", "VASP then ran HSE06 on four of the defect's structures and on the perfect cell, with the atoms held. Those are the states that were stable in r²SCAN or might become so, and the hybrid hasn't tested any other charge. The valence-band top is the perfect cell's highest level, moved by r²SCAN's step from its k-point to the true top, and the gap of 1.7 eV is HSE06's by our DFT code.", "As the Fermi level rises through the gap, the defect's charge goes from +1 to 0, then −1. (+1/0) lies 0.35 eV above the valence-band top and 1.33 eV below the conduction-band bottom. (0/−1) lies 0.69 eV above the valence-band top and 0.99 eV below the conduction-band bottom.", "Counting from the valence-band top, the study from r²SCAN's energies, in the same gap, has (+1/0) at 0.29 eV; (0/−1) at 0.68 eV.", "At a charge of −1, it has 3 Si at 2.50 to 2.64 Å and 2 Na at 2.83 to 3.01 Å, where Si had 3 Si at 2.38 to 2.46 Å and 2 Na at 2.86 to 3.10 Å. At a charge of 0, with one unpaired electron and 55% of the atoms' spin on one Si and one Ga, it has 3 Si at 2.49 to 2.89 Å and 1 Na at 2.91 Å, where Si had 3 Si at 2.38 to 2.46 Å and 1 Na at 2.86 Å, and lies 0.3 Å off the site. At a charge of +1, it has 2 Si at 2.45 Å and 1 Na at 3.01 Å, where Si had 3 Si at 2.38 to 2.46 Å and 1 Na at 2.86 Å (of which 1 Si is now 3.20 Å away), and lies 0.6 Å off the site."], "on_the_method": {"known_error": "Only two deep acceptors' levels were checked, which were 0.06 and 0.13 eV deeper than measured."}}, "run_times": {"this_property": ["Our DFT code, r²SCAN single point (16 atoms, 24 k-points): 5 s on 4 vCPUs (AMD EPYC).", "Our DFT code, HSE06 single point with band energies (16 atoms, 60 k-points, bands at 4 k-points): 2.6 min on 32 vCPUs (Intel Xeon).", "Our DFT code, r²SCAN single point with band energies (16 atoms, 60 k-points, bands at 4 k-points): 8 s on 4 vCPUs (AMD EPYC 9R45).", "Our DFT code, r²SCAN DFPT Γ-point phonons, permittivity and Born charges with their ground state (16 atoms, 48 k-points, further k-points of its own for the field's response): 78 s on 16 vCPUs (AMD EPYC).", "pydefect, finite-size charge corrections, 17 runs: 2 to 4 s each on 4 vCPUs, summing to 47 s.", "Its runs, timed or not, include those on the perfect crystal, and the semilocal search for the defect's structures."]}}